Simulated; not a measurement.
{"formula": "Rb2Bi2PaS6", "space_group": "C2/m", "property": "electric field gradients and quadrupole couplings", "method": {"name": "r²SCAN+rVV10", "program": "dft", "known_error": "In our tests on 74 crystals, none a known magnet or with a U, 83 quadrupole couplings lay typically 10% from the measured ones, but small ones can be far off, and in four salts with nearly degenerate d orbitals Fe's Mössbauer splittings were mostly 1.6 to 3 times too large."}, "notes": ["The gradients are for atoms at rest. Vzz is the tensor's principal value of largest size. A coupling is the size of eQVzz/h, for the isotope's tabulated quadrupole moment Q (Stone, IAEA, INDC(NDS)-0833, 2021, and for Bi arXiv:2503.19488). A site's number counts its element's sites in the structure's order. The gradients are calculated with harder PAW data than usual, which can change the gradients at elements other than Bi by about a tenth.", "Spin–orbit coupling is left out, which can move the gradients at and beside Bi and Pa. In our tests it moved some heavy elements' by next to nothing, and Bi's in Bi₂Se₃ by over half.", "The gradients are those of the magnetic state, whose order, uneven filling of the orbitals or slight distortion can give a site a gradient or an asymmetry that the structure's symmetry forbids. Where it makes a site's atoms differ, the largest is given. An NQR line leaves out the hyperfine field of that order, which would split it.", "The remaining notes are on the crystal's structure and ground state.", "Few compounds of Pa have been made, so a missing competing phase is likelier than usual.", "A partly filled 5f shell has several states in r²SCAN, and a calculation can end in one that is up to 0.1 eV per atom above the lowest, with another gap and another ranking of the magnetic orders.", "r²SCAN puts the filled 5f levels of protactinium too high and the empty ones too low, so the real gap may be much wider than r²SCAN's.", "The ground state's two gaps alone don't show whether spin–orbit coupling has inverted the bands.", "With spin–orbit coupling a gap in r²SCAN+rVV10 is usually too narrow, unless the bands are inverted, so it needn't be nearer the real one than the gap without.", "r²SCAN+rVV10 can choose the wrong magnetic order, or give one to a crystal that really has none."], "caution": "Some of these results are doubtful; see the notes after them.", "values": {"sites": {"Rb": {"Vzz_1e21_V_per_m2": -4.83, "asymmetry": 0.24, "isotope": "87Rb", "quadrupole_coupling_size_MHz": 15.6, "highest_NQR_line_MHz": 7.87}, "Bi": {"Vzz_1e21_V_per_m2": -4.09, "asymmetry": 0.99, "isotope": "209Bi", "quadrupole_coupling_size_MHz": 41.8, "highest_NQR_line_MHz": 6.38}, "Pa": {"Vzz_1e21_V_per_m2": null}, "S1": {"Vzz_1e21_V_per_m2": -6.23, "asymmetry": 0.06, "isotope": "33S", "quadrupole_coupling_size_MHz": 10.5, "highest_NQR_line_MHz": 5.23}, "S2": {"Vzz_1e21_V_per_m2": -6.33, "asymmetry": 0.13, "isotope": "33S", "quadrupole_coupling_size_MHz": 10.6, "highest_NQR_line_MHz": 5.32}}}, "structure": {"cell": {"a": 7.082, "b": 12.25, "c": 8.138, "beta": 107.43}, "sites": [["Rb", "4g", 0, 0.1704, 0], ["Bi", "4h", 0, 0.3328, 0.5], ["Pa", "2c", 0, 0, 0.5], ["S", "4i", 0.2548, 0, 0.3045], ["S", "8j", 0.2288, 0.1633, 0.6951]], "relaxed_in": "r²SCAN+rVV10", "starting_structure": "a calculated one from the Alexandria database"}, "ground_state": {"method": "r²SCAN+rVV10", "program": "dft", "energy_above_hull_meV_per_atom": 28, "magnetic_order": "ferromagnetic", "kind_of_order_is_decided_in_this_method": false}, "notes_on_the_results": {"notes": ["In 10²¹ V/m², Vzz comes out as +12.7 (asymmetry 0.25) at Pa. That isn't given as a value, since the f shell may be partly filled, and this calculation can't be relied on for which of its orbitals are filled.", "By Löwdin's projections, Bi's p orbital along the axis of Vzz holds 0.72 electrons, and the two across it 0.69 each on average. These counts move charge from anions to cations, so they compare only between sites with like neighbours, and to about 0.03 electron. In our tests an imbalance of under 0.2 electron followed the gradient poorly.", "Where the asymmetry is near 1, Vzz's sign and axis say little.", "The remaining notes are on the crystal's structure and ground state.", "The ground state's moments on protactinium are the spins alone, without the orbital moments that spin–orbit coupling brings. The real moments on protactinium, and their order, may be quite different, or they may vanish.", "The magnetic order is undecided, since the lowest states are too close to rank with confidence. The spins lie 7.1 Å or more apart and hardly couple, so they would be paramagnetic at all but the lowest temperatures."]}, "run_times": {"this_property": ["r²SCAN+rVV10 single point with electric field gradients (11 atoms, 108 k-points, spin-polarised, 800 eV cutoff): 2.5 min on 16 vCPUs (Intel Xeon).", "r²SCAN+rVV10 single point (11 atoms, 108 k-points, spin-polarised): 45 s on 16 vCPUs (Intel Xeon).", "Together these used 53 vCPU-minutes."]}}